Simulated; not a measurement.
{"formula": "BaIr2B2", "space_group": "Fddd", "property": "plasma frequency and Fermi velocity", "method": {"name": "r²SCAN", "program": "The DFT code and BoltzTraP2 26.3.1", "known_error": "In our tests on 28 metals, its plasma frequencies missed the measured ones by 13% in the median and were mostly too high, most of all in the magnets Fe and FeSn, at 1.7 and 2.6 times the measured."}, "notes": ["BoltzTraP2 interpolated the bands from 4069 irreducible k-points. The sums over the Fermi surface are at 300 K, without spin–orbit coupling. The plasma frequency is Drude's, unscreened. All electrons are taken to have one mean free path λ, which isn't calculated. Correlations that make electrons heavier are left out."], "values": {"plasma_frequency_eV": 2.46, "rms_fermi_velocity_1e5_m_per_s": 4.03, "resistivity_times_mean_free_path_1e-16_ohm_m2": 34.6, "lowest_plasma_frequency_eV": 2.32, "highest_plasma_frequency_eV": 2.55, "resistivity_times_mean_free_path_along_best_axis_1e-16_ohm_m2": 30.6, "resistivity_times_mean_free_path_along_worst_axis_1e-16_ohm_m2": 39.8}, "structure": {"origin_choice": 2, "cell": {"a": 6.222, "b": 9.56, "c": 10.828}, "sites": [["Ba", "8a", 0.125, 0.125, 0.125], ["Ir", "16g", 0.125, 0.125, 0.493], ["B", "16f", 0.125, 0.456, 0.125]], "relaxed_in": "r²SCAN", "starting_structure": "a calculated one from the Open Quantum Materials Database"}, "ground_state": {"method": "r²SCAN", "program": "dft", "energy_above_hull_meV_per_atom": 0, "magnetic_order": "none"}, "notes_on_the_results": {"notes": ["The plasma frequency is 2.55 eV along a, 2.50 along b and 2.32 along c, with a root mean square of 2.46. On their own k-mesh, these sums have 0.23 states per eV and atom at the Fermi level.", "The resistivity times λ is 30.6 × 10⁻¹⁶ Ω m² along b, 34.5 along a and 39.8 along c, with a harmonic mean of 34.6."]}, "run_times": {"this_property": ["r²SCAN single point with band energies, 11 runs (10 atoms, 256 k-points): from 9 s (bands at 95 k-points) to 27 s (bands at 1,544 k-points) on 16 vCPUs (AMD EPYC), summing to 3.3 min.", "BoltzTraP2, band interpolation and Boltzmann transport, 4 runs (10 atoms, 3 bands): from 4 s (621 irreducible k-points) to 14 s (1,544 irreducible k-points) on 4 vCPUs (AMD EPYC), summing to 28 s.", "BoltzTraP2, band interpolation and Boltzmann transport (10 atoms, 3 bands, 4,069 irreducible k-points): 56 s on 32 vCPUs (AMD EPYC).", "Together these used 85 vCPU-minutes."]}}